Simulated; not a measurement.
{"formula": "Ba8Mn8O21", "space_group": "Pm", "property": "altermagnetism and spin splitting", "method": {"name": "r²SCAN+U (U = 1.7 eV on Mn)", "program": "dft", "known_error": "Its classing of a given order agreed with a second analysis for all 137 antiferromagnets in our tests, and r²SCAN overstated the largest splitting by 40% in the one metal that we set against photoemission (Yang et al., arXiv:2405.12575)."}, "notes": ["These values belong to the calculated collinear order, which may well not be the real one, and another order would have others.", "The remaining notes are on the crystal's structure and ground state.", "In our tests on oxides, the gap in r²SCAN with a U missed measured ones by 0.5 eV on average, and was about as often too wide as too narrow.", "r²SCAN+U can choose the wrong magnetic order, or give one to a crystal that really has none."], "structure": {"cell": {"a": 5.688, "b": 9.361, "c": 9.896, "beta": 90.36}, "sites": [["Ba", "1a", 0, 0, 0], ["Ba", "1a", 0.4824, 0, 0.5004], ["Ba", "1b", 0.4953, 0.5, 0.8334], ["Ba", "1b", 0.9816, 0.5, 0.3304], ["Ba", "2c", 0.4821, 0.2624, 0.1687], ["Ba", "2c", 0.9828, 0.2202, 0.66], ["Mn", "2c", 0.0024, 0.1393, 0.3353], ["Mn", "2c", 0.4884, 0.1383, 0.833], ["Mn", "2c", 0.5044, 0.3591, 0.503], ["Mn", "2c", 0.987, 0.355, 0.9983], ["O", "1a", 0.2203, 0, 0.2588], ["O", "1a", 0.2698, 0, 0.7623], ["O", "1a", 0.4945, 0, 0.9781], ["O", "1a", 0.7032, 0, 0.7597], ["O", "1a", 0.9843, 0, 0.4801], ["O", "1b", 0.2043, 0.5, 0.054], ["O", "1b", 0.4827, 0.5, 0.3624], ["O", "1b", 0.7223, 0.5, 0.5842], ["O", "1b", 0.7691, 0.5, 0.0513], ["O", "2c", 0.2386, 0.2516, 0.9093], ["O", "2c", 0.2397, 0.2669, 0.4316], ["O", "2c", 0.4824, 0.2507, 0.672], ["O", "2c", 0.7378, 0.2512, 0.9085], ["O", "2c", 0.7373, 0.2344, 0.4048], ["O", "2c", 0.9803, 0.2407, 0.1699]], "relaxed_in": "r²SCAN+U (U = 1.7 eV on Mn)", "starting_structure": "a calculated one from the Materials Project"}, "values": {"is_altermagnet": true, "largest_spin_moment_within_a_sphere_μB": 3.19, "wave_type": "d", "mean_splitting_in_the_top_1_eV_of_filled_states_eV": 0.006, "mean_splitting_in_the_bottom_1_eV_of_empty_states_eV": 0.013, "largest_splitting_in_those_filled_states_eV": 0.03, "is_clearly_below_other_sorts_of_order": null}, "ground_state": {"method": "r²SCAN+U", "program": "dft", "energy_above_hull_meV_per_atom": 0, "magnetic_order": "antiferromagnetic"}, "notes_on_the_results": {"notes": ["In the calculated order, spins are opposed in all of the Mn2–Mn2 pairs at 2.59 Å and in all of the Mn1–Mn1 pairs at 2.61 Å. An element's sites are numbered as they come in the structure. The real crystal's pattern can be another.", "It is an altermagnet, of d-wave type. No translation or inversion takes one spin's atoms to the other's, but a mirror does. So the two spins' bands are split, with a sign that changes across two surfaces through Γ. Of the orders that were searched, the best that isn't an altermagnet lies 3.6 meV per Mn higher. An order that alternates from cell to cell is no altermagnet. For each of the 7 distinct ways to double the cell, the one that is most like this order was also run, with no atom moved from this order's own relaxed structure. The lowest of those, which alternates across the (001) planes, lies 8 meV per Mn higher. The energy that is given for the best other order counts the lowest of the doubled cells too.", "The splittings leave out spin–orbit coupling, and are between each band and the same band of the other spin at its k-point. A mean splitting is over a mesh of 251 k-points that is skewed to keep off the planes where symmetry allows no splitting. The largest splitting found in the top 1 eV of the filled states is 0.030 eV, between −0.48 and −0.45 eV from the valence top, at a point near k = (0.17, 0.25, −0.16). Bands are paired in order of energy, which understates a splitting where they cross. Here k is in the reciprocal axes of the conventional cell."]}, "run_times": {"this_property": ["r²SCAN+U single point with band energies (37 atoms, 96 k-points, bands at 125 k-points, spin-polarised): 3.9 min on 16 vCPUs (AMD EPYC).", "r²SCAN+U single point, 8 runs (spin-polarised): from 66 s to 99 s (both of those: 74 atoms, 24 k-points) on 16 vCPUs (AMD EPYC), summing to 11 min.", "Together these used 4.0 vCPU-hours."]}}